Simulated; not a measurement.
{"material": "amorphous SiO₂/largely crystalline HfO₂ with an oxide layer of 75% Ti and 25% Be", "family": "dipole layers between amorphous silica and largely crystalline hafnia", "design": {"dopant": "Ti", "codopant": "Be", "share": 25}, "added_cations_1e14_per_cm2": {"Be": 1.81, "Ti": 5.44}, "method": "Learned potentials made this structure. NEP89 quenched the two films, and PET-MAD relaxed them, and then, with every mass set to 25 u, melted the middle of the stack at 5000 K, held it at 3200 K for 4.5 ps, cooled it to 1400 K in 9 ps and then to 100 K, and relaxed it. r²SCAN at 500 eV (PAW, Γ point, dipole correction) then relaxed it for up to 12 steps, towards 0.12 eV/Å. Atoms tagged 0 stayed where the potentials put them, and those tagged 2 moved as one body. The undoped stacks' and crystalline oxides' values were calculated beforehand in the DFT code, with the same PAW files. A threshold shift is the vacuum step of a blank, which is the same stack with a layer of HfO₂, less this stack's.", "check_against_measurements": "This method missed its check: for six elements, differences between mean shifts were 0.32 V off, where 0.25 was allowed and predicting no change gives 0.44. That supports a large change's direction, and not its size. The other quantities are unchecked. No measured shift was compared for Be. Measured with Ti alone, in other stacks: about +0.25 V for 1 nm of its oxide (Maeng et al., Applied Physics Letters 96, 082905, 2010).", "limits": "There is no silicon channel, gate metal or fixed charge, and the layer was put at the interface by hand. The potentials have no explicit long-range electrostatics. PET-MAD's energies favour large dipoles more than r²SCAN's do, so it probably exaggerates differences between layers. The slab's free faces can set its gap. The melt's height is fixed by an assumed volume for each oxide, which the added thickness mostly repeats.", "note": "This is one small glass. Its step scatters from glass to glass by 0.6 to 1.2 V, depending on the layer, so only the mean of many is a prediction. A state's shares are as the DFT code divides it among the atoms, and another division would give other shares.", "zero_of_the_shifts": "The blank only adds HfO₂ to HfO₂, which should shift nothing, yet its vacuum step lies 0.26 ± 0.05 V from that of the stack with no layer, for an unknown cause. So the zero of these shifts is unsure by about that much, and those from the blank were mostly more negative than the measured ones. This layer's mean shift is negative from the blank and positive from the stack with no layer, so the calculation doesn't show which way it moves a threshold.", "threshold_shift_of_all_cells_V": {"mean": -0.066, "standard_error": 0.066, "cells": 126, "mean_from_the_stack_with_no_layer": 0.199}, "r2SCAN": {"vacuum_step_hafnia_less_silica_eV": -0.57, "slab_gap_eV": 2.885, "highest_filled_state_shares": {"Si": 0.0, "O": 0.95, "Hf": 0.05, "Ti": 0.0, "Be": 0.0}, "lowest_empty_state_shares": {"Si": 0.01, "O": 0.2, "Hf": 0.03, "Ti": 0.76, "Be": 0.0}, "threshold_shift_V": -0.671, "largest_force_left_eV_per_angstrom": 0.092, "dopants": {"Be": {"effective_coordination_number": 2.93, "oxygen_bond_angstrom": 1.533, "share_of_its_oxygens_on_Si": 0.83, "share_of_its_oxygens_on_Hf": 0.17}, "Ti": {"effective_coordination_number": 4.16, "oxygen_bond_angstrom": 1.865, "share_of_its_oxygens_on_Si": 0.28, "share_of_its_oxygens_on_Hf": 0.68}}, "Si_O_Si_bridges": 40, "oxygens_on_one_Si": 16, "O_O_bonds": 0}, "structure_from_the_learned_potentials": {"cell_angstrom": [10.5, 10.5, 29.0], "elements": "Si Si O O O O Si Si O Si Si Si O O Si O O O O O Si Si Si O Si Si O O Si Si O Si O O O O O Si Si O O O O O O O O O O O Si O Si O O O Si O O O Si O O O O O O O O Si Si O O O O O Hf Hf Hf O O O Hf O O O O O Hf O Hf O Hf O O O O Hf O O Hf O Hf Hf Hf O O Hf Hf O Hf O O O O O Hf O O O O O Hf Hf Hf O Hf O Hf O O O O O O Hf O O O O O Hf O Hf O O O O O O O Ti Ti O Ti Ti Ti O O O O Be Be O O Ti", "tags": "1110111010001000001010101001111100010000111001100100101001011110011001011121111112121222212121211222122211121122221211122121211222111122222211211111111111111111111111", "positions_angstrom": [[1.592, 2.026, 13.488], [8.136, 1.058, 9.391], [2.132, 5.842, 9.84], [2.651, 1.291, 7.42], [0.219, 5.229, 12.545], [8.095, 8.938, 12.891], [4.008, 0.376, 12.436], [8.625, 1.405, 6.311], [4.762, 9.858, 13.445], [2.862, 2.906, 7.351], [1.826, 6.92, 8.704], [10.411, 3.842, 6.261], [2.634, 0.827, 13.141], [6.499, 3.457, 7.584], [7.624, 4.631, 7.628], [4.256, 3.054, 6.43], [7.015, 5.874, 6.805], [8.949, 10.359, 5.888], [7.827, 6.385, 12.72], [7.37, 8.236, 5.763], [0.187, 0.694, 11.323], [3.783, 0.12, 7.458], [2.344, 4.241, 10.05], [3.461, 9.398, 6.427], [9.093, 10.046, 13.537], [7.291, 8.768, 8.969], [8.755, 1.414, 7.954], [8.2, 0.911, 13.628], [0.521, 6.865, 12.655], [7.6, 3.864, 10.44], [9.474, 3.169, 14.764], [4.8, 3.386, 11.827], [2.096, 7.242, 5.558], [6.136, 8.044, 8.079], [7.091, 1.838, 5.825], [6.214, 6.154, 15.146], [9.135, 4.276, 7.174], [0.604, 6.722, 6.045], [6.324, 7.329, 6.615], [3.176, 3.6, 8.81], [4.766, 1.715, 11.87], [0.505, 2.026, 12.25], [7.356, 2.336, 9.945], [7.843, 4.937, 9.192], [9.776, 2.42, 5.679], [7.584, 8.021, 10.414], [1.713, 8.361, 9.52], [1.421, 3.504, 6.844], [3.222, 7.095, 7.881], [8.855, 3.951, 11.418], [3.409, 7.758, 6.402], [8.639, 8.682, 8.01], [8.322, 7.714, 11.849], [4.869, 7.239, 5.894], [3.516, 9.616, 11.394], [10.0, 7.893, 5.78], [8.78, 8.806, 6.361], [1.474, 0.296, 10.397], [7.026, 10.352, 9.217], [2.019, 7.39, 12.474], [5.933, 1.943, 16.862], [6.142, 4.092, 11.206], [0.881, 3.695, 10.304], [5.224, 0.85, 7.234], [3.758, 9.966, 8.919], [10.435, 7.056, 14.194], [3.449, 3.976, 11.213], [0.204, 5.249, 5.424], [0.657, 6.54, 7.662], [2.568, 9.654, 10.002], [5.748, 2.313, 6.712], [9.377, 0.758, 10.389], [3.56, 5.025, 15.343], [6.62, 2.753, 19.942], [7.879, 2.482, 23.57], [7.343, 4.579, 18.085], [0.169, 6.76, 16.315], [5.418, 4.309, 19.243], [5.38, 7.864, 18.975], [1.901, 6.11, 17.421], [10.147, 3.956, 18.188], [2.629, 5.987, 23.564], [8.681, 7.715, 19.589], [10.321, 2.485, 23.513], [3.517, 8.064, 14.738], [7.881, 5.981, 23.565], [2.622, 9.486, 23.568], [10.274, 7.738, 21.556], [9.025, 7.734, 23.143], [9.762, 9.729, 14.97], [6.438, 9.482, 22.043], [1.183, 2.389, 19.925], [9.026, 0.731, 23.145], [1.212, 6.037, 19.959], [7.552, 4.229, 21.753], [7.36, 7.393, 18.049], [8.894, 9.921, 19.302], [3.773, 0.733, 23.143], [5.025, 0.732, 21.558], [7.554, 0.73, 21.757], [0.379, 3.119, 16.397], [5.025, 7.731, 21.556], [3.773, 7.735, 23.14], [3.775, 4.234, 23.144], [0.03, 0.722, 19.424], [6.52, 9.376, 19.913], [0.212, 1.128, 17.415], [1.189, 5.987, 22.037], [4.465, 9.701, 15.67], [2.796, 10.472, 16.172], [6.439, 5.981, 22.042], [7.553, 7.734, 21.755], [5.025, 4.233, 21.56], [10.276, 0.733, 21.557], [1.061, 9.496, 19.813], [10.322, 5.986, 23.51], [9.269, 5.127, 14.085], [2.282, 3.416, 13.672], [3.469, 4.525, 19.126], [2.303, 7.738, 21.749], [2.304, 0.737, 21.751], [1.128, 8.509, 16.871], [6.438, 2.479, 22.043], [8.564, 3.998, 19.565], [1.186, 9.487, 22.038], [8.888, 1.914, 19.567], [0.868, 10.32, 16.056], [10.317, 9.487, 23.512], [1.19, 2.486, 22.04], [2.628, 2.486, 23.569], [7.422, 4.138, 13.803], [10.02, 7.274, 18.229], [8.751, 5.865, 20.133], [4.853, 4.025, 13.343], [5.064, 9.482, 23.51], [9.026, 4.231, 23.14], [5.07, 2.482, 23.517], [5.071, 5.986, 23.516], [7.874, 9.483, 23.576], [2.304, 4.236, 21.753], [3.468, 7.908, 19.115], [1.527, 4.214, 19.172], [10.276, 4.232, 21.554], [1.596, 7.738, 18.882], [5.114, 5.885, 17.602], [8.688, 6.045, 15.931], [6.56, 0.917, 18.0], [5.311, 1.048, 15.686], [5.037, 3.129, 17.494], [4.965, 6.818, 12.678], [5.225, 8.815, 17.208], [6.132, 5.641, 13.49], [7.839, 2.484, 14.491], [7.304, 2.553, 16.181], [7.022, 6.009, 16.908], [3.445, 5.026, 17.043], [7.414, 0.635, 19.509], [6.055, 6.08, 19.979], [9.928, 7.5, 11.605], [0.433, 4.924, 15.507], [0.947, 1.62, 14.938], [3.489, 4.152, 14.114], [10.38, 4.131, 11.356], [10.362, 10.12, 12.492], [2.11, 3.513, 17.241], [3.698, 8.054, 13.027]]}, "structure_after_r2SCAN": {"cell_angstrom": [10.5, 10.5, 29.0], "elements": "Si Si O O O O Si Si O Si Si Si O O Si O O O O O Si Si Si O Si Si O O Si Si O Si O O O O O Si Si O O O O O O O O O O O Si O Si O O O Si O O O Si O O O O O O O O Si Si O O O O O Hf Hf Hf O O O Hf O O O O O Hf O Hf O Hf O O O O Hf O O Hf O Hf Hf Hf O O Hf Hf O Hf O O O O O Hf O O O O O Hf Hf Hf O Hf O Hf O O O O O O Hf O O O O O Hf O Hf O O O O O O O Ti Ti O Ti Ti Ti O O O O Be Be O O Ti", "tags": "1110111010001000001010101001111100010000111001100100101001011110011001011121111112121222212121211222122211121122221211122121211222111122222211211111111111111111111111", "positions_angstrom": [[1.543, 1.994, 13.423], [8.11, 1.068, 9.381], [2.118, 5.833, 9.831], [2.651, 1.291, 7.42], [0.183, 5.216, 12.451], [8.043, 8.907, 12.815], [3.988, 0.362, 12.381], [8.625, 1.405, 6.311], [4.757, 9.82, 13.342], [2.862, 2.906, 7.351], [1.826, 6.92, 8.704], [10.411, 3.842, 6.261], [2.624, 0.822, 13.094], [6.499, 3.457, 7.584], [7.624, 4.631, 7.628], [4.256, 3.054, 6.43], [7.015, 5.874, 6.805], [8.949, 10.359, 5.888], [7.741, 6.349, 12.623], [7.37, 8.236, 5.763], [0.155, 0.666, 11.275], [3.783, 0.12, 7.458], [2.292, 4.228, 10.022], [3.461, 9.398, 6.427], [9.031, 10.027, 13.443], [7.291, 8.768, 8.969], [8.755, 1.414, 7.954], [8.143, 0.896, 13.455], [0.453, 6.85, 12.562], [7.556, 3.868, 10.433], [9.375, 3.125, 14.557], [4.739, 3.362, 11.784], [2.096, 7.242, 5.558], [6.136, 8.044, 8.079], [7.091, 1.838, 5.825], [6.02, 6.182, 14.986], [9.135, 4.276, 7.174], [0.604, 6.722, 6.045], [6.324, 7.329, 6.615], [3.176, 3.6, 8.81], [4.746, 1.697, 11.803], [0.484, 2.002, 12.168], [7.322, 2.345, 9.923], [7.843, 4.937, 9.192], [9.776, 2.42, 5.679], [7.518, 7.988, 10.379], [1.689, 8.362, 9.49], [1.421, 3.504, 6.844], [3.222, 7.095, 7.881], [8.804, 3.931, 11.428], [3.409, 7.758, 6.402], [8.639, 8.682, 8.01], [8.269, 7.678, 11.793], [4.869, 7.239, 5.894], [3.454, 9.609, 11.352], [10.0, 7.893, 5.78], [8.78, 8.806, 6.361], [1.433, 0.298, 10.324], [7.026, 10.352, 9.217], [1.938, 7.4, 12.374], [5.822, 1.929, 16.662], [6.075, 4.098, 11.165], [0.817, 3.69, 10.22], [5.224, 0.85, 7.234], [3.758, 9.966, 8.919], [10.323, 7.056, 14.072], [3.362, 3.922, 11.201], [0.204, 5.249, 5.424], [0.657, 6.54, 7.662], [2.533, 9.658, 9.963], [5.748, 2.313, 6.712], [9.335, 0.744, 10.371], [3.365, 5.134, 15.176], [6.352, 2.682, 19.751], [7.589, 2.443, 23.377], [7.144, 4.564, 17.91], [-0.038, 6.767, 16.185], [5.213, 4.262, 19.033], [5.161, 7.824, 18.794], [1.668, 6.103, 17.278], [9.952, 3.937, 18.025], [2.34, 5.947, 23.371], [8.455, 7.697, 19.438], [10.031, 2.445, 23.32], [3.413, 8.093, 14.612], [7.591, 5.941, 23.372], [2.333, 9.446, 23.375], [9.985, 7.698, 21.364], [8.736, 7.694, 22.95], [9.64, 9.707, 14.895], [6.149, 9.442, 21.85], [0.938, 2.353, 19.745], [8.737, 0.692, 22.952], [0.979, 5.983, 19.778], [7.262, 4.189, 21.561], [7.146, 7.36, 17.884], [8.648, 9.894, 19.132], [3.483, 0.694, 22.95], [4.735, 0.692, 21.366], [7.264, 0.69, 21.564], [0.205, 3.087, 16.244], [4.736, 7.692, 21.363], [3.483, 7.695, 22.947], [3.486, 4.194, 22.952], [-0.228, 0.694, 19.249], [6.265, 9.352, 19.728], [0.041, 1.111, 17.27], [0.9, 5.947, 21.844], [4.355, 9.723, 15.531], [2.688, 10.473, 16.064], [6.149, 5.941, 21.849], [7.263, 7.694, 21.562], [4.735, 4.193, 21.367], [9.987, 0.694, 21.364], [0.811, 9.477, 19.654], [10.032, 5.946, 23.317], [9.145, 5.1, 13.943], [2.178, 3.402, 13.638], [3.273, 4.504, 18.908], [2.013, 7.698, 21.556], [2.014, 0.697, 21.559], [0.966, 8.49, 16.766], [6.148, 2.44, 21.85], [8.374, 3.981, 19.387], [0.897, 9.447, 21.845], [8.638, 1.888, 19.38], [0.76, 10.3, 15.958], [10.027, 9.447, 23.32], [0.9, 2.446, 21.847], [2.338, 2.446, 23.376], [7.282, 4.116, 13.733], [9.797, 7.275, 18.08], [8.502, 5.842, 19.971], [4.751, 4.002, 13.295], [4.774, 9.442, 23.318], [8.736, 4.191, 22.948], [4.78, 2.442, 23.324], [4.782, 5.946, 23.323], [7.585, 9.443, 23.383], [2.014, 4.196, 21.561], [3.247, 7.885, 18.875], [1.34, 4.171, 19.007], [9.986, 4.192, 21.362], [1.369, 7.729, 18.759], [4.914, 5.883, 17.417], [8.492, 6.044, 15.752], [6.327, 0.856, 17.808], [5.212, 1.082, 15.442], [4.917, 3.117, 17.265], [4.862, 6.788, 12.513], [5.086, 8.803, 17.044], [6.013, 5.619, 13.358], [7.734, 2.441, 14.351], [7.268, 2.478, 16.074], [6.831, 5.996, 16.738], [3.215, 5.095, 16.877], [7.161, 0.61, 19.336], [5.808, 6.033, 19.792], [9.86, 7.462, 11.499], [0.22, 4.917, 15.394], [0.834, 1.571, 14.824], [3.376, 4.166, 14.032], [10.336, 4.118, 11.302], [10.34, 10.081, 12.437], [1.926, 3.519, 17.052], [3.628, 8.041, 12.906]]}, "run_times": ["melt and quench of 2 cells with the learned potential PET-MAD, 64 runs (166 atoms): 2,324 to 5,666 s each on 4 vCPUs (AMD EPYC, Intel Xeon).", "r²SCAN relaxation, 128 runs (166 atoms): 115 to 806 s each on 16 vCPUs (AMD EPYC, Intel Xeon).", "HSE06 single point, 4 runs (166 atoms): 637 to 804 s each on 16 vCPUs (AMD EPYC, Intel Xeon)."]}